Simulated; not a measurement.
{"formula": "Ca3Ni2Rh2As4", "space_group": "P-3m1", "property": "relaxed structure and formation energy", "method": {"name": "r²SCAN", "program": "dft", "known_error": "On compounds other than oxides and halides in our tests, it missed measured formation enthalpies by 0.06 eV per atom and volumes by 1.6% on average. Its competing phases and elements may have used any of our builds. Put on one zero, their energies agreed within 0.13 meV per atom in nine of ten, but about one magnetic run in fifty ended in another state."}, "notes": ["A learned potential took the relaxation's first steps, and DFT finished it. No distortion of lower symmetry was looked for, except any that an order of spins or orbitals brings, so the crystal may be unstable against one.", "The hull is built from a list of measured and predicted phases of these elements, in the same method. Most of those were relaxed by a learned potential and then loosely by DFT, which in a few left the potential's cell as it was.", "In our tests the cohesive energies of 22 transition metals missed by 0.4 eV per atom on average, and a compound carries its elements' errors in proportion.", "The states at the Fermi level are averaged over about 0.1 eV.", "A label such as Ca1 counts that element's sites, in the structure's order.", "Our list of phases has no other structure of this formula, so none was compared."], "structure": {"cell": {"a": 4.012, "c": 15.254}, "sites": [["Ca", "1a", 0, 0, 0], ["Ca", "2c", 0, 0, 0.2697], ["Ni", "2d", "1/3", "2/3", 0.1392], ["Rh", "2d", "1/3", "2/3", 0.559], ["As", "2d", "1/3", "2/3", 0.3989], ["As", "2d", "1/3", "2/3", 0.8638]], "relaxed_in": "r²SCAN", "before_relaxation": {"source": "a calculated one from the Alexandria database", "space_group": "P-3m1", "cell": {"a": 4.06, "c": 15.276}, "sites": [["Ca", "1a", 0, 0, 0], ["Ca", "2c", 0, 0, 0.2697], ["Ni", "2d", "1/3", "2/3", 0.139], ["Rh", "2d", "1/3", "2/3", 0.5597], ["As", "2d", "1/3", "2/3", 0.3986], ["As", "2d", "1/3", "2/3", 0.8641]]}}, "values": {"formation_energy_eV_per_atom": -0.877, "energy_above_hull_meV_per_atom": 29, "cohesive_energy_eV_per_atom": 4.32, "band_gap_eV": 0.0, "states_at_fermi_level_per_eV_per_atom": 0.64, "unenhanced_sommerfeld_coefficient_mJ_per_K2_per_mol_of_atoms": 1.51, "density_g_per_cm3": 5.8, "volume_Å3_per_atom": 19.33, "magnetic_order": "none", "dimensions_of_bonding": 3, "is_polar": false, "nearest_neighbours_Å": {"Ni–As": 2.32, "Rh–As": 2.4, "Ca–As": 3.04}, "neighbours": {"Ca1": "6 As at 3.11 Å [CaAs₆ octahedron, angles 80 to 100°]", "Ca2": "6 As (3 at 3.04 and 3 at 3.08 Å) and 3 Ni at 3.05 Å [CaAs₆ octahedron, angles 81 to 98°]", "Ni": "3 As at 2.32 Å [NiAs₃ trigonal plane]", "Rh": "4 As (3 at 2.40 and 1 at 2.44 Å) and 3 Rh at 2.93 Å [RhAs₄ tetrahedron, angles 106 to 113°]", "As1": "4 Rh (3 at 2.40 and 1 at 2.44 Å) and 3 Ca at 3.04 Å", "As2": "3 Ni at 2.32 Å and 6 Ca (3 at 3.08 and 3 at 3.11 Å)"}, "shortest_distances_of_other_pairs_Å": {"Ca–Rh": 3.49}, "lowest_mixture_of_other_formulas": [{"formula": "CaNi3As2", "space_group": "C2/m", "share_of_atoms": 0.342, "formation_energy_eV_per_atom": -0.635, "structure_is_from": "Alexandria"}, {"formula": "Ca5Rh19As12", "space_group": "P-62m", "share_of_atoms": 0.324, "formation_energy_eV_per_atom": -0.804, "structure_is_by_analogy": true}, {"formula": "Ca4As3", "space_group": "Pbam", "share_of_atoms": 0.28, "formation_energy_eV_per_atom": -1.372, "structure_is_from": "the Materials Project"}, {"formula": "CaNiRhAs2", "space_group": "P4/nmm", "share_of_atoms": 0.055, "formation_energy_eV_per_atom": -0.819, "structure_is_by_analogy": true}], "energy_above_that_mixture_meV_per_atom": 29}, "notes_on_the_results": {"notes": ["Through its 6 As, Ca1 shares faces with 2 Ca, edges with 6 Ca and 6 Ni, and corners with 12 Ca (Ca–As–Ca 136°) and 6 Ni. Through its 6 As, Ca2 shares a face with 1 Ca, edges with 6 Ca, 3 Ni and 3 Rh, and corners with 6 Ca (Ca–As–Ca 136°), 3 Ni and 6 Rh. Through its 3 As, Ni shares edges with 6 Ca, and corners with 6 Ca and 6 Ni (Ni–As–Ni 120°). Through its 4 As, Rh shares edges with 3 Ca and 3 Rh, and corners with 6 Ca and 6 Rh (Rh–As–Rh 113°).", "The formation energy is relative to fcc Ca, ferromagnetic fcc Ni, fcc Rh and black As (not its usual form).", "Weak moments appear on a coarse mesh of k-points, but not on the finest."]}, "run_times": {"relaxation_and_ground_state": ["The learned potential PET-OMat, first guess at the structure, which DFT may not use (11 atoms): 11 s on 4 vCPUs (AMD EPYC).", "r²SCAN single point, 7 runs (11 atoms): from 14 s to 25 s (both of those: 225 k-points, spin-polarised, light settings) on 4 vCPUs (AMD EPYC), summing to 2.2 min.", "r²SCAN single point, 9 runs (spin-polarised): from 9 s (11 atoms, 300 k-points, light settings) to 67 s (22 atoms, 150 k-points, light settings) on 16 vCPUs (AMD EPYC), summing to 5.0 min.", "r²SCAN relaxation, 2 runs (11 atoms, 225 k-points, spin-polarised, 5 steps): 18 to 20 s each on 16 vCPUs (AMD EPYC).", "r²SCAN single point with band energies (11 atoms, 300 k-points, bands at 155 k-points): 16 s on 16 vCPUs (AMD EPYC).", "Together these used 1.7 vCPU-hours."]}}